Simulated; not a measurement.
{"formula": "MnRhIr2", "space_group": "P4/mmm", "property": "optical response and colour of a metal", "method": {"name": "r²SCAN", "program": "dft", "known_error": "In our tests on 21 metals, its reflectance near 633 nm missed the measured one by 4 percentage points in the median, but by 19 to 28 in copper, TiN and AuAl₂, and in an earlier test by 38 in VN."}, "notes": ["The spectrum is that of independent particles, without local fields or spin–orbit coupling. The free electrons' damping isn't calculated, but taken as 0.1 eV. The transitions between bands are smeared by 0.1 eV, and their lifetimes, which would smooth peaks and dips, are left out.", "A reflectance is a flat surface's at normal incidence, and the colour is that of its mirror reflection in daylight. They and ε are means over polarisations. The film is free-standing and has that mean ε, and the sunlight is AM1.5G. The sphere is far smaller than the wavelength, and a value for a range is a mean over photon energy.", "These are the figures of the magnetic order that is given, and can change much with that order. The plasma energy and colour can be far off if the moments are false. Its magnetic order, with its orbitals, has less symmetry than the structure, and so adds to any difference between polarisations. Domains, or warmth, would average that part out.", "The lowest plasmon is taken as the first energy at which ε₁ rises through zero with an ε₂ under 2, or under 5 if that zero is sharp.", "The remaining notes are on the crystal's structure and ground state.", "r²SCAN can give a metal moments that are too large, or that the real one lacks, and can choose the wrong order."], "caution": "The crystal's structure or ground state is in some doubt; see the notes after the results.", "structure": {"cell": {"a": 3.812, "c": 3.81}, "sites": [["Mn", "1a", 0, 0, 0], ["Rh", "1c", 0.5, 0.5, 0], ["Ir", "2e", 0, 0.5, 0.5]], "relaxed_in": "r²SCAN", "starting_structure": "a calculated one from the Open Quantum Materials Database"}, "values": {"unscreened_plasma_energy_of_free_electrons_eV": 5.34, "polarisation_of_plasmon_and_onset": "along c", "lowest_plasmon_eV": null, "interband_onset_eV": null, "reflectance_percent": {"450 nm": 70, "550 nm": 68, "633 nm": 71, "650 nm": 72}, "permittivity_at_633_nm": {"ε1": -17, "ε2": 34}, "interband_ε2": {"0.5 eV": 182, "0.75 eV": 100, "1 eV": 69, "1.25 eV": 53, "1.5 eV": 47, "2 eV": 32, "3 eV": 20, "5 eV": 5.6}, "plasmonic_quality_−ε1/ε2_at_633_nm": 0.51, "colour_CIELAB": {"L*": 86, "a*": 2, "b*": -1, "C*": 2}, "sunlight_absorbed_by_an_opaque_piece_percent": 26, "daylight_through_a_10_nm_film_percent": 12, "width_of_hyperbolic_range_eV": null, "absorption_of_a_small_sphere_in_water_um2_per_um3": {"400 to 700 nm": 8.4, "700 to 1350 nm": 2.4}, "mean_interband_ε2_from_800_to_2500_nm": 80}, "ground_state": {"method": "r²SCAN", "program": "dft", "energy_above_hull_meV_per_atom": 21, "magnetic_order": "antiferromagnetic"}, "notes_on_the_results": {"notes": ["The free electrons' plasma energy is 5.34 eV (5.1 across c and 5.8 along c). The plasmon is given for light polarised along c, where the crystal conducts best. That polarisation's ε₁ first rises through zero at 9.07 eV, but with an ε₂ of 2.6 that is too damped to count as a plasmon. With such a loss a zero counts only if its width is under a fifth of its energy, and this one's width is 2.93 eV. That polarisation has no plasmon up to 24 eV.", "For light polarised along c, the ε₂ of the transitions between bands is already over 1 at 0.3 eV, the lowest energy that is looked at, so no onset is given.", "The absorption of a small sphere of it in water has no strong, clear peak between 0.5 and 5 eV, but rises to 73 μm² per μm³ by 5 eV. The sphere's plasmon needs ε₁ near −3.5 and a small ε₂.", "Between 0.3 and 8 eV, ε₁ has opposite signs for two polarisations over no range that is 0.05 eV wide, so it isn't hyperbolic.", "The order of its spins splits polarisations that the structure makes alike, so its contrast between polarisations and any hyperbolic range may owe something to that order, and aren't given as values.", "The remaining notes are on the crystal's structure and ground state.", "In its magnetic order, a distortion strains the crystal by up to 0.3%, which is averaged out in the structure that is given."]}, "run_times": {"this_property": ["r²SCAN single point with independent-particle optics (8 atoms, 1,960 k-points, 980-point k-mesh for the optics, 143 bands, k·p interpolation between the k-points, spin-polarised): 1.9 min on 16 vCPUs (AMD EPYC)."]}}